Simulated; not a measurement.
{"formula": "CeAsOSe2", "space_group": "P2_1/m", "property": "plasma frequency and Fermi velocity", "method": {"name": "r²SCAN", "program": "The DFT code and BoltzTraP2 26.3.1", "known_error": "In our tests on 28 metals, its plasma frequencies missed the measured ones by 13% in the median and were mostly too high, most of all in the magnets Fe and FeSn, at 1.7 and 2.6 times the measured."}, "notes": ["BoltzTraP2 interpolated the bands from 1938 irreducible k-points. The sums over the Fermi surface are at 300 K, without spin–orbit coupling. The plasma frequency is Drude's, unscreened. All electrons are taken to have one mean free path λ, which isn't calculated. Correlations that make electrons heavier are left out.", "These are the figures of the magnetic order that is given, and can change much with that order.", "Where Ce's 4f states lie at the Fermi level, their correlation can make the real velocity and plasma frequency far lower.", "The remaining notes are on the crystal's structure and ground state.", "r²SCAN leaves the 4f electron of trivalent Ce at the Fermi level, which can make an insulator a metal. A partly filled 4f shell has several states in r²SCAN, and a calculation can end in one that is up to 0.1 eV per atom above the lowest.", "r²SCAN can give a metal moments that are too large, or that the real one lacks, and can choose the wrong order."], "caution": "Some of these results are doubtful; see the notes after them.", "structure": {"cell": {"a": 4.047, "b": 3.959, "c": 13.899, "beta": 91.58}, "sites": [["Ce", "2e", 0.2434, 0.25, 0.4105], ["As", "2e", 0.3168, 0.25, 0.8671], ["O", "2e", 0.7505, 0.25, 0.499], ["Se", "2e", 0.2662, 0.25, 0.6937], ["Se", "2e", 0.3033, 0.25, 0.1137]], "relaxed_in": "r²SCAN", "starting_structure": "a calculated one, made by putting other elements into a structure from the Materials Project or the Crystallography Open Database and relaxing it with the learned potential PET-OMat"}, "values": {"plasma_frequency_eV": 2.15, "rms_fermi_velocity_1e5_m_per_s": 2.24, "resistivity_times_mean_free_path_1e-16_ohm_m2": 55.6, "lowest_plasma_frequency_eV": 0.19, "highest_plasma_frequency_eV": 3.2, "resistivity_times_mean_free_path_along_best_axis_1e-16_ohm_m2": 33.1, "resistivity_times_mean_free_path_along_worst_axis_1e-16_ohm_m2": null, "spin_polarisation_of_current_percent": -23}, "ground_state": {"method": "r²SCAN", "program": "dft", "energy_above_hull_meV_per_atom": 15, "magnetic_order": "ferromagnetic", "kind_of_order_is_decided_in_this_method": false}, "notes_on_the_results": {"notes": ["The plasma frequency is 3.20 eV along b, 1.87 along a and 0.19 along c, with a root mean square of 2.15.", "The resistivity times λ is 33.1 × 10⁻¹⁶ Ω m² along b, 43.3 along a and 1400 normal to the ab plane, with a harmonic mean of 55.6. A product of over 999 isn't given as a value, since it is only rough, and the k-mesh's noise can make it far too low.", "The mean plasma frequency is 1.33 eV for the majority spin and 1.68 eV for the minority spin, which add in squares. In these sums the two spins have 0.74 and 0.04 states per eV and atom, with root-mean-square velocities of 1.43 and 8.04 × 10⁵ m/s. With one relaxation time, the current's spin polarisation is 23%, in favour of the minority spin.", "A plasma frequency under 0.2 eV may be mostly the k-mesh's noise.", "The remaining notes are on the crystal's structure and ground state.", "The crystal's relaxation began in space group P4/nmm with 10 atoms in the primitive cell, and didn't keep that symmetry.", "The magnetic order is undecided, since the lowest states are too close to rank with confidence."]}, "run_times": {"this_property": ["r²SCAN single point with band energies, 8 runs (10 atoms, 384 k-points, spin-polarised): from 51 s (bands at 275 k-points) to 1.9 min (bands at 969 k-points) on 16 vCPUs (Intel Xeon), summing to 11 min.", "BoltzTraP2, band interpolation and Boltzmann transport, 4 runs (10 atoms, 6 bands): from 5 s (95 irreducible k-points) to 17 s (1,938 irreducible k-points) on 4 vCPUs (Intel Xeon), summing to 35 s.", "Together these used 3.0 vCPU-hours."]}}